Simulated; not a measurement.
{"formula": "Zr6Ir7Ga16", "space_group": "Fm-3m", "property": "phonon spectrum", "method": {"name": "harmonic phonons by finite displacements in r²SCAN", "program": "Our DFT code for the forces and phonopy 4.13 for the interpolation, with our own scripts for the force constants and sums", "known_error": "In our tests of r²SCAN, 11 of 136 crystals with a measured structure had an imaginary mode, and in 7 crystals whose lowest mode was at 20i to 73i cm⁻¹, VASP's lay within 9 cm⁻¹ of it."}, "notes": ["The force constants are from frozen waves at 3 distinct wavevectors, on a superlattice that is at least 17 Å across.", "The electrons are smeared by 0.15 eV, which weakens any anomaly that comes from the Fermi surface.", "The zone's boundary is listed only where a wave doubles the cell.", "In a metal an imaginary mode can depend on the functional: in our test on a compound without moments, one of about 70i cm⁻¹ in r²SCAN was a real 75 in PBEsol.", "The k-points can move a metal's low modes far: in our tests a denser mesh raised one by half in one metal, and made a large imaginary one real in another.", "The dispersion's lines are in the reciprocal axes of the conventional cell, and run from Γ up to the wave that doubles the primitive cell. A point with * is interpolated, which is least sure for the lowest branches, and can make a real mode imaginary.", "A negative frequency is an imaginary one.", "The values leave out spin–orbit coupling."], "caution": "Some of these results are doubtful; see the notes after them.", "values": {"has_imaginary_modes": true, "most_imaginary_frequency_cm-1": -59, "most_imaginary_at": "X", "highest_frequency_cm-1": 272, "optical_frequencies_at_gamma_cm-1": [-36, -36, 41, 41, 41, 43, 43, 43, 72, 72, 72, 87, 87, 94, 94, 94, 99, 99, 99, 108, 110, 110, 110, 126, 126, 126, 128, 128, 130, 130, 130, 130, 138, 138, 138, 145, 145, 145, 148, 148, 148, 150, 150, 150, 150, 160, 160, 160, 165, 165, 170, 170, 170, 173, 173, 173, 174, 174, 174, 174, 191, 200, 200, 200, 203, 219, 219, 219, 236, 236, 246, 246, 251, 251, 251, 252, 252, 252, 253, 253, 253, 271, 271, 271], "frequencies_at_zone_boundary_cm-1": {"X": [-59, 27, 27, 47, 49, 53, 56, 56, 68, 72, 72, 77, 77, 81, 81, 81, 83, 93, 93, 94, 94, 99, 102, 104, 104, 106, 109, 109, 114, 114, 122, 126, 129, 129, 134, 134, 140, 142, 142, 143, 148, 148, 149, 149, 151, 152, 152, 155, 156, 157, 157, 158, 168, 169, 171, 173, 175, 176, 176, 178, 178, 181, 181, 183, 194, 196, 196, 205, 208, 208, 217, 224, 240, 240, 240, 242, 243, 248, 256, 256, 260, 264, 264, 266, 270, 270, 271], "L": [-44, -44, 35, 35, 39, 44, 44, 53, 63, 63, 75, 75, 76, 78, 86, 86, 91, 91, 96, 97, 100, 100, 103, 107, 107, 110, 110, 113, 116, 116, 119, 128, 132, 136, 136, 137, 137, 139, 143, 143, 145, 145, 148, 149, 149, 150, 153, 153, 156, 156, 162, 164, 165, 168, 168, 169, 169, 176, 177, 177, 179, 182, 182, 190, 190, 197, 197, 204, 212, 212, 214, 233, 233, 239, 239, 248, 248, 249, 253, 253, 254, 262, 265, 265, 268, 272, 272]}, "dispersion_cm-1": {"(ζ, 0, 0)": {"ζ = 0": [-36, -36, 0, 0, 0, 41, 41, 41, 43, 43, 43, 72, 72, 72, 87, 87, 94, 94, 94, 99, 99, 99, 108, 110, 110, 110, 126, 126, 126, 128, 128, 130, 131, 131, 131, 138, 138, 138, 145, 145, 145, 148, 148, 148, 150, 150, 150, 150, 160, 160, 160, 165, 165, 170, 170, 170, 173, 173, 173, 174, 174, 174, 174, 191, 200, 200, 200, 203, 219, 219, 219, 236, 236, 246, 246, 251, 251, 251, 252, 252, 252, 253, 253, 253, 271, 271, 271], "ζ = 1/2*": [-51, -24, 28, 28, 43, 43, 47, 49, 52, 52, 63, 77, 81, 81, 86, 86, 87, 94, 96, 97, 97, 98, 101, 102, 102, 107, 110, 110, 126, 127, 128, 128, 129, 133, 135, 136, 137, 137, 143, 145, 147, 147, 147, 152, 153, 153, 154, 154, 159, 159, 160, 161, 164, 166, 171, 172, 172, 173, 174, 174, 176, 176, 183, 184, 198, 199, 199, 203, 214, 214, 218, 233, 238, 239, 243, 243, 244, 250, 254, 254, 257, 260, 260, 262, 271, 271, 271], "ζ = 1": [-59, 27, 27, 47, 49, 53, 56, 56, 68, 72, 72, 77, 77, 81, 81, 81, 83, 93, 93, 94, 94, 99, 102, 104, 104, 106, 109, 109, 114, 114, 122, 126, 129, 129, 134, 134, 140, 142, 142, 143, 148, 148, 149, 149, 151, 152, 152, 155, 156, 157, 157, 158, 168, 169, 171, 173, 175, 176, 176, 178, 178, 181, 181, 183, 194, 196, 196, 205, 208, 208, 217, 224, 240, 240, 240, 242, 243, 248, 256, 256, 260, 264, 264, 266, 270, 270, 271]}, "(ζ, ζ, 0)": {"ζ = 0": [-36, -36, 0, 0, 0, 41, 41, 41, 43, 43, 43, 72, 72, 72, 87, 87, 94, 94, 94, 99, 99, 99, 108, 110, 110, 110, 126, 126, 126, 128, 128, 130, 131, 131, 131, 138, 138, 138, 145, 145, 145, 148, 148, 148, 150, 150, 150, 150, 160, 160, 160, 165, 165, 170, 170, 170, 173, 173, 173, 174, 174, 174, 174, 191, 200, 200, 200, 203, 219, 219, 219, 236, 236, 246, 246, 251, 251, 251, 252, 252, 252, 253, 253, 253, 271, 271, 271], "ζ = 1/2*": [-45, -41, 29, 35, 40, 42, 50, 56, 59, 63, 75, 78, 79, 84, 84, 89, 89, 93, 95, 96, 96, 97, 99, 99, 103, 104, 111, 114, 117, 123, 124, 129, 131, 132, 133, 137, 138, 138, 142, 143, 147, 148, 148, 150, 151, 154, 154, 155, 156, 156, 161, 162, 167, 168, 169, 169, 171, 172, 173, 176, 178, 180, 183, 187, 194, 197, 199, 202, 213, 213, 214, 233, 236, 239, 239, 241, 247, 248, 254, 258, 259, 260, 262, 264, 269, 270, 272], "ζ = 1": [-59, 27, 27, 47, 49, 53, 56, 56, 68, 72, 72, 77, 77, 81, 81, 81, 83, 93, 93, 94, 94, 99, 102, 104, 104, 106, 109, 109, 114, 114, 122, 126, 129, 129, 134, 134, 140, 142, 142, 143, 148, 148, 149, 149, 151, 152, 152, 155, 156, 157, 157, 158, 168, 169, 171, 173, 175, 176, 176, 178, 178, 181, 181, 183, 194, 196, 196, 205, 208, 208, 217, 224, 240, 240, 240, 242, 243, 248, 256, 256, 260, 264, 264, 266, 270, 270, 271]}, "(ζ, ζ, ζ)": {"ζ = 0": [-36, -36, 0, 0, 0, 41, 41, 41, 43, 43, 43, 72, 72, 72, 87, 87, 94, 94, 94, 99, 99, 99, 108, 110, 110, 110, 126, 126, 126, 128, 128, 130, 131, 131, 131, 138, 138, 138, 145, 145, 145, 148, 148, 148, 150, 150, 150, 150, 160, 160, 160, 165, 165, 170, 170, 170, 173, 173, 173, 174, 174, 174, 174, 191, 200, 200, 200, 203, 219, 219, 219, 236, 236, 246, 246, 251, 251, 251, 252, 252, 252, 253, 253, 253, 271, 271, 271], "ζ = 1/4*": [-41, -41, 24, 24, 41, 42, 42, 43, 52, 52, 61, 75, 80, 80, 88, 88, 89, 89, 89, 100, 100, 101, 103, 103, 103, 108, 116, 116, 121, 127, 127, 130, 130, 131, 135, 137, 139, 139, 145, 145, 145, 145, 151, 151, 152, 153, 153, 153, 155, 155, 155, 167, 167, 168, 171, 171, 171, 172, 174, 174, 176, 176, 181, 185, 199, 199, 199, 203, 216, 216, 216, 237, 237, 238, 238, 249, 249, 249, 253, 253, 253, 258, 261, 261, 269, 271, 271], "ζ = 1/2": [-44, -44, 35, 35, 39, 44, 44, 53, 63, 63, 75, 75, 76, 78, 86, 86, 91, 91, 96, 97, 100, 100, 103, 107, 107, 110, 110, 113, 116, 116, 119, 128, 132, 136, 136, 137, 137, 139, 143, 143, 145, 145, 148, 149, 149, 150, 153, 153, 156, 156, 162, 164, 165, 168, 168, 169, 169, 176, 177, 177, 179, 182, 182, 190, 190, 197, 197, 204, 212, 212, 214, 233, 233, 239, 239, 248, 248, 249, 253, 253, 254, 262, 265, 265, 268, 272, 272]}}, "density_of_states": {"bin_width_cm-1": 20, "percent_of_modes": [0, 3, 5, 5, 12, 8, 10, 15, 13, 6, 5, 4, 8, 7], "percent_imaginary": 2.1}, "mean_frequency_cm-1": null, "zero_point_energy_meV_per_atom": null, "vibrational_entropy_J_per_K_mol_atoms": null, "isochoric_heat_capacity_J_per_K_mol_atoms": null}, "structure": {"cell": {"a": 12.337}, "sites": [["Zr", "24e", 0.3048, 0, 0], ["Ir", "4a", 0, 0, 0], ["Ir", "24d", 0, 0.25, 0.25], ["Ga", "32f", 0.1227, 0.1227, 0.1227], ["Ga", "32f", 0.3451, 0.3451, 0.3451]], "relaxed_in": "r²SCAN", "starting_structure": "a calculated one from the Materials Project"}, "ground_state": {"method": "r²SCAN", "program": "our DFT code", "energy_above_hull_meV_per_atom": 54, "magnetic_order": "none"}, "notes_on_the_results": {"notes": ["The imaginary modes weren't calculated again with more k-points, although too few can make one where the bands are steep.", "There are imaginary modes at 3 of the 3 wavevectors that were calculated. The lowest calculated mode is 59i cm⁻¹ at X. It has 73% of its kinetic energy on Zr, 14% on Ga and 13% on Ir, and moves the atoms mostly across the wavevector. Zr moves furthest. So the crystal, as calculated, would distort at 0 K, unless zero-point motion prevents it. Heat can make such a structure stable, which harmonic phonons can't show.", "The sums over the modes don't count as values, since they need every mode to be real. With every imaginary mode, which is 2.1% of all, taken as a real one of the same size, the sums over the zone give a mean frequency of 151 cm⁻¹, a zero-point energy of 28.1 meV per atom, and at 298 K an entropy of 36.5 and a heat capacity of 23.7 J/(K·mol of atoms)."]}, "run_times": {"this_property": ["Our DFT code, r²SCAN single point, 28 runs: from 10 s (29 atoms, 6×6×6 k-mesh) to 9.3 min (58 atoms, 108 k-points) on 16 vCPUs, summing to 2.2 h.", "phonopy, phonon spectrum and thermal properties from given force constants (29 atoms): 3 s on 4 vCPUs (AMD EPYC).", "phonopy, phonon density of states from given force constants (29 atoms): 2 s on 4 vCPUs (AMD EPYC).", "phonopy, phonon dispersion from given force constants (29 atoms): 2 s on 4 vCPUs (AMD EPYC).", "Together these used 35 vCPU-hours."]}}